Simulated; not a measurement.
{"material": "MoAl₅ on InP(001)", "family": "metallic compounds on III–V and II–VI semiconductors", "design": {"semiconductor": "InP", "face": "(001)", "contact": "MoAl5"}, "name": "MoAl₅ on InP(001)", "semiconductor": "InP", "semiconductor_face": "(001)", "contact": "MoAl5", "contact_structure": "relaxed from COD 1522874", "contact_space_group": "P6_322", "spin": "none, so any magnetic order is left out", "terminating_element": null, "segregated_element": null, "method": "Periodic cells of alternating semiconductor and contact, each with two interfaces and its own orientation of the contact, which takes the strain. The learned potential PET-MAD chose each cell's endings and arrangement. Our DFT code then relaxed all but the semiconductor's middle in r²SCAN (PAW, 480 eV). A barrier joins r²SCAN's Fermi level to the bulk's HSE06 band edges through the electrostatic potential in that middle, with spin–orbit coupling in the valence edge. It and the interface energy are means of the cell's two interfaces. The interface energy is against the bulk semiconductor and the strained contact, whose strain energy is the learned potential's, at the chemical potentials given, and against the pure element for any added atoms. A relaxation has settled once its forces are under 0.12 eV/Å and the next step promises under 0.03 eV, or once they are under 0.35 eV/Å and two steps have gained under 0.03 eV.", "check_against_measurements": {"summary": "This method failed its comparison with measurements on such contacts. Against 47 published barriers of cleanly laid contacts on III–V crystals, nearly all pure metals and two on an antimony-covered face, it was 0.30 eV off (root mean square), and 0.19 eV too low on average. The difference between two contacts on one crystal was 0.22 eV off, which is worse than the 0.17 eV of predicting none, though the difference between two semiconductors under one metal did beat that. These compounds, the ordered alloys and interface energies are unchecked. So these values are this method's, and aren't known to be a real contact's.", "properties": {}}, "notes": ["every interface is clean and at 0 K; the search lets the outer 3 to 4 Å of each crystal mix, which for a reactive metal can take up most or all of the contact, as that may be only 11 Å thick", "the search is short and can miss the lowest arrangement, and the barriers have no image lowering or band bending", "the k-mesh is shifted to leave out the zone's centre, so states at a band's very edge aren't sampled; a negative barrier means that the Fermi level lies in the band, and its size is rough", "VASP supplied the band edges' small steps from the k-mesh to the true extrema, and the spin–orbit shift"], "caution": "Some of these results are doubtful; see the notes after them.", "electron_barrier_eV": 0.12, "hole_barrier_eV": 1.22, "hse06_band_gap_eV": 1.34, "interface_energy_J_per_m2": 0.93, "values_are": "means over the cells", "cells_without_a_result": 0, "barrier_standard_error_eV": 0.09, "barrier_standard_error_is": "from the difference between a cell's two interfaces", "chemical_potentials_against_the_elements_eV": {"In": -0.38, "P": -0.38, "Mo": -0.8, "Al": -0.16}, "cells": [{"contact_face": "(0001)", "contact_strains_percent": [2.8, -1.1], "area_angstrom2": 104.6, "formula": "Al115In48Mo20P53", "electron_barrier_eV": 0.18, "hole_barrier_eV": 1.15, "interface_energy_J_per_m2": 1.02, "rough_electron_barriers_at_the_semiconductors_upper_and_lower_faces_from_the_field_in_its_middle_eV": [0.44, -0.08], "k_mesh": [4, 2, 1], "largest_force_eV_per_angstrom": 0.059, "relaxation_settled": true, "thickest_mixed_layer_angstrom": 0.0, "contact_atoms": 135, "contact_atoms_over_3.6_angstrom_from_the_semiconductors": 105, "structure_from_the_learned_potential": {"lattice_angstrom": [[-8.349, 0.0, 0.0], [-4.174, -12.523, 0.0], [3.199, -2.704, 45.146]], "species": ["Mo", "Mo", "Mo", "Al", "Al", "Mo", "Al", "Al", "Al", "Mo", "Al", "Al", "Al", "Al", "Al", "Al", "Al", "Al", "Al", "Al", "Al", "Al", "Al", "Al", "Al", "Al", "Al", "Al", "Al", "Al", "P", "P", "P", "P", "P", "P", "In", "In", "In", "In", "In", "In", "P", "P", "P", "P", "P", "P", "In", "In", "In", "In", "In", "In", "P", "P", "P", "P", "P", "P", "In", "In", "In", "In", "In", "In", "P", "P", "P", "P", "P", "P", "In", "In", "In", "In", "In", "In", "P", "P", "P", "P", "P", "P", "In", "In", "In", "In", "In", "In", "P", "P", "P", "P", "P", "P", "In", "In", "In", "In", "In", "In", "P", "P", "P", "P", "P", "P", "In", "In", "In", "In", "In", "In", "P", "P", "P", "P", "P", "P", "In", "In", "In", "In", "In", "In", "P", "P", "P", "P", "P", "Al", "Al", "Al", "Al", "Al", "Al", "Al", "Al", "Al", "Al", "Al", "Al", "Al", "Al", "Al", "Al", "Al", "Al", "Al", "Al", "Mo", "Mo", "Al", "Al", "Al", "Mo", "Al", "Mo", "Al", "Mo", "Al", "Al", "Al", "Al", "Al", "Al", "Al", "Al", "Al", "Al", "Al", "Al", "Al", "Al", "Al", "Al", "Al", "Al", "Al", "Al", "Al", "Al", "Al", "Al", "Al", "Mo", "Mo", "Mo", "Mo", "Mo", "Al", "Al", "Al", "Al", "Al", "Al", "Al", "Al", "Al", "Al", "Al", "Al", "Al", "Al", "Al", "Al", "Al", "Al", "Al", "Al", "Al", "Al", "Al", "Al", "Al", "Mo", "Mo", "Mo", "Mo", "Mo", "Al", "Al", "Al", "Al", "Al", "Al", "Al", "Al", "Al", "Al", "Al", "Al", "Al", "Al", "Al"], "cartesian_positions_angstrom": [[-4.191, -11.724, -16.138], [-4.189, -6.737, -16.123], [-8.364, -9.25, -16.12], [-5.58, -4.245, -16.115], [-5.587, -9.241, -16.12], [-4.187, -1.729, -16.106], [-9.753, -11.753, -16.121], [-1.413, -1.712, -16.107], [-9.76, -6.748, -16.096], [-8.366, -4.228, -16.042], [-2.8, -4.24, -16.037], [-6.978, -11.746, -16.043], [-11.14, -9.242, -16.036], [-6.96, -1.703, -16.025], [-6.974, -6.74, -16.019], [-9.715, -10.143, -13.889], [-6.998, -10.118, -13.883], [-1.384, -0.026, -13.882], [-7.002, -0.002, -13.873], [-5.547, -2.616, -13.868], [-9.726, -5.115, -13.867], [-8.377, -2.53, -13.854], [-5.562, -7.598, -13.867], [-2.817, -2.595, -13.863], [-6.992, -5.087, -13.862], [-2.816, -7.578, -13.859], [-4.206, -10.067, -13.867], [-4.199, -5.111, -13.839], [-8.376, -7.725, -13.822], [-4.204, -0.148, -13.814], [-4.183, -1.747, -11.919], [-4.179, -6.55, -11.918], [-8.362, -9.479, -11.907], [-4.17, -11.362, -11.881], [-8.352, -5.144, -11.726], [-8.344, -2.916, -11.517], [-6.254, -10.452, -10.5], [-10.461, -10.449, -10.487], [-2.117, -6.208, -10.335], [-6.249, -6.208, -10.337], [-2.151, -2.119, -10.274], [-6.204, -2.119, -10.265], [-6.255, -8.367, -8.948], [-10.443, -8.364, -8.942], [-10.396, -12.493, -8.895], [-6.296, -12.495, -8.901], [-2.169, -4.183, -8.774], [-6.176, -4.186, -8.77], [-8.348, -8.368, -7.433], [-8.349, -4.172, -7.382], [-4.177, -8.346, -7.426], [-4.172, -4.198, -7.238], [-4.171, 0.004, -7.371], [0.0, 0.023, -7.425], [-8.348, -6.282, -5.937], [-8.348, -2.067, -5.936], [-4.174, -6.318, -5.878], [-4.173, -2.065, -5.882], [-8.348, -10.428, -5.923], [-4.174, -10.426, -5.938], [-6.262, -10.436, -4.428], [-6.262, -6.262, -4.428], [-10.436, -10.436, -4.428], [-2.087, -6.262, -4.428], [-2.087, -2.087, -4.428], [-6.262, -2.087, -4.428], [-6.262, -8.349, -2.952], [-6.262, -4.174, -2.952], [-10.436, -8.349, -2.952], [-2.087, -4.174, -2.952], [-6.262, -12.524, -2.952], [-10.436, -12.524, -2.952], [0.0, 0.0, -1.476], [-4.174, -8.349, -1.476], [-4.174, 0.0, -1.476], [-8.349, -8.349, -1.476], [-8.349, -4.174, -1.476], [-4.174, -4.174, -1.476], [-4.174, -10.436, 0.0], [-4.174, -6.262, 0.0], [-8.349, -10.436, 0.0], [-8.349, -6.262, 0.0], [-8.349, -2.087, 0.0], [-4.174, -2.087, 0.0], [-6.262, -2.087, 1.476], [-10.436, -10.436, 1.476], [-2.087, -2.087, 1.476], [-6.262, -10.436, 1.476], [-6.262, -6.262, 1.476], [-2.087, -6.262, 1.476], [-10.436, -12.524, 2.952], [-10.436, -8.349, 2.952], [-6.262, -12.524, 2.952], [-6.262, -8.349, 2.952], [-6.262, -4.174, 2.952], [-2.087, -4.174, 2.952], [-4.174, -4.174, 4.428], [-4.174, 0.0, 4.428], [-8.349, -4.174, 4.428], [0.0, 0.0, 4.428], [-4.174, -8.349, 4.428], [-8.349, -8.349, 4.428], [-4.179, -2.094, 5.893], [-8.36, -10.428, 5.891], [-8.309, -2.114, 5.865], [-4.178, -10.419, 5.917], [-4.186, -6.268, 5.944], [-8.354, -6.246, 5.946], [-2.1, -6.224, 7.439], [-2.046, -2.13, 7.287], [-6.27, -6.252, 7.454], [-6.265, -2.182, 7.376], [-10.424, -10.356, 7.383], [-6.291, -10.407, 7.368], [-6.205, -0.008, 8.718], [-1.973, -0.033, 8.734], [-6.46, -8.369, 8.916], [-2.256, -4.101, 8.895], [-10.378, -8.303, 8.955], [-6.175, -4.193, 9.024], [-4.103, -0.706, 9.976], [-4.265, -8.388, 10.152], [-8.434, -4.034, 10.179], [-12.421, -12.46, 10.208], [-4.167, -3.47, 10.679], [-8.418, -8.454, 10.779], [-3.895, -10.369, 11.714], [-8.022, -1.993, 11.79], [-9.226, -5.867, 11.864], [-7.944, -11.801, 11.984], [-5.127, -6.927, 12.204], [-5.1, -4.97, 13.536], [-2.373, -5.031, 13.553], [-9.336, -7.778, 13.563], [-3.754, -2.702, 13.578], [-6.568, -2.701, 13.611], [-10.766, -10.297, 13.638], [-1.029, -2.634, 13.681], [-5.162, -0.187, 13.702], [-5.191, -10.342, 13.703], [-7.852, -5.32, 13.704], [-2.447, -0.226, 13.733], [-6.638, -7.942, 13.724], [-7.977, -10.272, 13.738], [-7.953, -0.325, 13.75], [-3.635, -7.887, 13.778], [-9.323, -4.388, 15.785], [-5.153, -1.902, 15.818], [-5.176, -11.947, 15.857], [-9.369, -9.432, 15.844], [-5.164, -6.895, 15.84], [-7.934, -6.946, 15.848], [-3.778, -4.446, 15.848], [-2.338, -6.876, 15.849], [-10.725, -11.924, 15.914], [-6.526, -4.406, 15.888], [-3.798, -9.448, 15.916], [-2.398, -1.905, 15.934], [-7.937, -1.931, 15.954], [-6.556, -9.476, 15.968], [-7.959, -11.949, 16.017], [-5.151, -8.538, 18.083], [-9.313, -6.049, 18.044], [-5.144, -3.556, 18.06], [-0.972, -1.05, 18.097], [-9.331, -11.049, 18.106], [-6.547, -6.109, 18.068], [-2.373, -3.621, 18.063], [-6.536, -1.1, 18.091], [-6.551, -11.128, 18.128], [-10.736, -8.599, 18.075], [-7.978, -8.559, 18.09], [-3.785, -6.066, 18.066], [-7.966, -3.568, 18.085], [-3.795, -1.06, 18.125], [-3.794, -11.066, 18.109], [-6.569, -9.422, 20.283], [-2.385, -6.921, 20.264], [-6.558, -4.425, 20.272], [-2.385, -1.931, 20.285], [-10.742, -11.941, 20.285], [-7.948, -6.918, 20.271], [-3.77, -4.43, 20.271], [-7.943, -1.928, 20.286], [-7.953, -11.939, 20.303], [-3.777, -9.424, 20.284], [-5.162, -6.927, 20.279], [-9.334, -4.431, 20.264], [-5.164, -1.933, 20.278], [-5.167, -11.946, 20.283], [-9.344, -9.43, 20.28], [-3.789, -7.801, 22.469], [-7.963, -5.3, 22.465], [-3.791, -2.803, 22.467], [-7.968, -0.296, 22.471], [-7.968, -10.306, 22.474], [-6.558, -7.742, 22.473], [-2.382, -5.245, 22.467], [-6.557, -2.743, 22.474], [-2.384, -0.235, 22.477], [-10.734, -10.249, 22.474], [-9.322, -7.795, 22.474], [-5.146, -5.296, 22.475], [-0.972, -2.798, 22.476], [-5.149, -0.292, 22.482], [-5.15, -10.304, 22.478], [-6.548, -9.43, 24.666], [-2.375, -6.927, 24.665], [-6.549, -4.431, 24.665], [-2.375, -1.925, 24.659], [-10.724, -11.937, 24.662], [-5.162, -6.927, 24.667], [-9.337, -4.427, 24.657], [-5.164, -1.923, 24.657], [-5.163, -11.935, 24.657], [-9.339, -9.426, 24.658], [-7.948, -6.935, 24.676], [-3.774, -4.434, 24.673], [-7.948, -1.93, 24.671], [-7.948, -11.945, 24.674], [-3.776, -9.436, 24.675], [-5.15, -8.56, 26.871], [-9.318, -6.06, 26.855], [-5.142, -3.555, 26.852], [-0.974, -1.05, 26.841], [-9.319, -11.069, 26.847], [-6.55, -6.114, 26.874], [-2.382, -3.614, 26.852], [-6.561, -1.103, 26.849], [-6.557, -11.121, 26.853], [-10.734, -8.623, 26.859], [-7.966, -8.567, 26.867], [-3.791, -6.061, 26.882], [-7.963, -3.557, 26.862], [-3.788, -1.047, 26.858], [-3.79, -11.063, 26.86]]}, "structure_relaxed_in_r2scan": {"lattice_angstrom": [[-8.349, 0.0, 0.0], [-4.174, -12.523, 0.0], [3.202, -2.695, 45.173]], "species": ["Mo", "Mo", "Mo", "Al", "Al", "Mo", "Al", "Al", "Al", "Mo", "Al", "Al", "Al", "Al", "Al", "Al", "Al", "Al", "Al", "Al", "Al", "Al", "Al", "Al", "Al", "Al", "Al", "Al", "Al", "Al", "P", "P", "P", "P", "P", "P", "In", "In", "In", "In", "In", "In", "P", "P", "P", "P", "P", "P", "In", "In", "In", "In", "In", "In", "P", "P", "P", "P", "P", "P", "In", "In", "In", "In", "In", "In", "P", "P", "P", "P", "P", "P", "In", "In", "In", "In", "In", "In", "P", "P", "P", "P", "P", "P", "In", "In", "In", "In", "In", "In", "P", "P", "P", "P", "P", "P", "In", "In", "In", "In", "In", "In", "P", "P", "P", "P", "P", "P", "In", "In", "In", "In", "In", "In", "P", "P", "P", "P", "P", "P", "In", "In", "In", "In", "In", "In", "P", "P", "P", "P", "P", "Al", "Al", "Al", "Al", "Al", "Al", "Al", "Al", "Al", "Al", "Al", "Al", "Al", "Al", "Al", "Al", "Al", "Al", "Al", "Al", "Mo", "Mo", "Al", "Al", "Al", "Mo", "Al", "Mo", "Al", "Mo", "Al", "Al", "Al", "Al", "Al", "Al", "Al", "Al", "Al", "Al", "Al", "Al", "Al", "Al", "Al", "Al", "Al", "Al", "Al", "Al", "Al", "Al", "Al", "Al", "Al", "Mo", "Mo", "Mo", "Mo", "Mo", "Al", "Al", "Al", "Al", "Al", "Al", "Al", "Al", "Al", "Al", "Al", "Al", "Al", "Al", "Al", "Al", "Al", "Al", "Al", "Al", "Al", "Al", "Al", "Al", "Al", "Mo", "Mo", "Mo", "Mo", "Mo", "Al", "Al", "Al", "Al", "Al", "Al", "Al", "Al", "Al", "Al", "Al", "Al", "Al", "Al", "Al"], "cartesian_positions_angstrom": [[-4.191, -11.734, -16.125], [-4.192, -6.748, -16.1], [-8.364, -9.247, -16.119], [-5.583, -4.25, -16.147], [-5.594, -9.256, -16.155], [-4.187, -1.726, -16.102], [-9.758, -11.755, -16.151], [-1.422, -1.716, -16.147], [-9.765, -6.745, -16.121], [-8.364, -4.22, -16.045], [-2.806, -4.249, -16.08], [-6.982, -11.753, -16.086], [-11.139, -9.251, -16.084], [-6.964, -1.711, -16.079], [-6.976, -6.75, -16.062], [-9.72, -10.116, -13.903], [-6.99, -10.105, -13.903], [-1.4, -0.032, -13.888], [-6.977, -0.023, -13.879], [-5.56, -2.596, -13.882], [-9.74, -5.067, -13.873], [-8.376, -2.521, -13.856], [-5.579, -7.594, -13.859], [-2.804, -2.591, -13.876], [-6.975, -5.07, -13.873], [-2.791, -7.585, -13.851], [-4.198, -10.094, -13.884], [-4.196, -5.126, -13.845], [-8.374, -7.728, -13.822], [-4.199, -0.162, -13.815], [-4.187, -1.748, -11.906], [-4.179, -6.527, -11.903], [-8.354, -9.505, -11.883], [-4.174, -11.324, -11.853], [-8.354, -5.153, -11.698], [-8.348, -2.94, -11.507], [-6.254, -10.444, -10.484], [-10.449, -10.447, -10.481], [-2.12, -6.202, -10.324], [-6.243, -6.201, -10.324], [-2.153, -2.12, -10.294], [-6.206, -2.115, -10.281], [-6.256, -8.36, -8.933], [-10.442, -8.361, -8.934], [-10.403, -12.496, -8.891], [-6.295, -12.499, -8.9], [-2.171, -4.175, -8.77], [-6.18, -4.176, -8.767], [-8.349, -8.369, -7.433], [-8.35, -4.169, -7.386], [-4.175, -8.345, -7.427], [-4.175, -4.195, -7.238], [-4.172, -0.002, -7.378], [-0.002, 0.024, -7.432], [-8.349, -6.278, -5.932], [-8.35, -2.064, -5.929], [-4.174, -6.316, -5.872], [-4.174, -2.063, -5.872], [-8.349, -10.431, -5.916], [-4.175, -10.426, -5.93], [-6.262, -10.436, -4.428], [-6.262, -6.262, -4.428], [-10.436, -10.436, -4.428], [-2.087, -6.262, -4.428], [-2.087, -2.087, -4.428], [-6.262, -2.087, -4.428], [-6.262, -8.349, -2.952], [-6.262, -4.174, -2.952], [-10.436, -8.349, -2.952], [-2.087, -4.174, -2.952], [-6.262, -12.524, -2.952], [-10.436, -12.524, -2.952], [0.0, 0.0, -1.476], [-4.174, -8.349, -1.476], [-4.174, 0.0, -1.476], [-8.349, -8.349, -1.476], [-8.349, -4.174, -1.476], [-4.174, -4.174, -1.476], [-4.174, -10.436, 0.0], [-4.174, -6.262, 0.0], [-8.349, -10.436, 0.0], [-8.349, -6.262, 0.0], [-8.349, -2.087, 0.0], [-4.174, -2.087, 0.0], [-6.262, -2.087, 1.476], [-10.436, -10.436, 1.476], [-2.087, -2.087, 1.476], [-6.262, -10.436, 1.476], [-6.262, -6.262, 1.476], [-2.087, -6.262, 1.476], [-10.436, -12.524, 2.952], [-10.436, -8.349, 2.952], [-6.262, -12.524, 2.952], [-6.262, -8.349, 2.952], [-6.262, -4.174, 2.952], [-2.087, -4.174, 2.952], [-4.174, -4.174, 4.428], [-4.174, 0.0, 4.428], [-8.349, -4.174, 4.428], [0.0, 0.0, 4.428], [-4.174, -8.349, 4.428], [-8.349, -8.349, 4.428], [-4.181, -2.093, 5.887], [-8.359, -10.427, 5.884], [-8.311, -2.112, 5.858], [-4.175, -10.418, 5.904], [-4.173, -6.265, 5.931], [-8.346, -6.246, 5.931], [-2.082, -6.238, 7.445], [-2.046, -2.128, 7.294], [-6.26, -6.263, 7.446], [-6.27, -2.178, 7.384], [-10.426, -10.347, 7.385], [-6.286, -10.4, 7.366], [-6.213, -0.001, 8.71], [-1.988, -0.025, 8.726], [-6.437, -8.365, 8.91], [-2.225, -4.11, 8.885], [-10.345, -8.309, 8.966], [-6.155, -4.201, 9.009], [-4.119, -0.72, 9.969], [-4.242, -8.391, 10.152], [-8.402, -4.063, 10.188], [-12.432, -12.463, 10.2], [-4.133, -3.484, 10.649], [-8.362, -8.537, 10.8], [-3.875, -10.387, 11.706], [-8.037, -1.988, 11.782], [-9.265, -5.876, 11.842], [-7.945, -11.782, 11.972], [-5.12, -6.9, 12.191], [-5.117, -5.001, 13.59], [-2.361, -5.032, 13.555], [-9.329, -7.78, 13.525], [-3.759, -2.724, 13.546], [-6.576, -2.688, 13.611], [-10.756, -10.257, 13.628], [-1.034, -2.632, 13.667], [-5.155, -0.177, 13.7], [-5.183, -10.335, 13.692], [-7.902, -5.302, 13.686], [-2.446, -0.205, 13.719], [-6.625, -7.953, 13.684], [-7.979, -10.266, 13.734], [-7.95, -0.309, 13.751], [-3.627, -7.873, 13.762], [-9.327, -4.381, 15.795], [-5.156, -1.905, 15.839], [-5.185, -11.94, 15.875], [-9.385, -9.439, 15.838], [-5.173, -6.908, 15.85], [-7.931, -6.95, 15.834], [-3.782, -4.438, 15.86], [-2.331, -6.888, 15.851], [-10.729, -11.929, 15.931], [-6.536, -4.405, 15.908], [-3.813, -9.453, 15.921], [-2.394, -1.9, 15.936], [-7.927, -1.919, 15.95], [-6.558, -9.483, 15.959], [-7.963, -11.953, 15.997], [-5.16, -8.543, 18.081], [-9.315, -6.046, 18.044], [-5.148, -3.545, 18.067], [-0.976, -1.053, 18.097], [-9.342, -11.049, 18.1], [-6.557, -6.111, 18.071], [-2.38, -3.607, 18.066], [-6.537, -1.082, 18.091], [-6.566, -11.119, 18.129], [-10.746, -8.596, 18.076], [-7.98, -8.566, 18.088], [-3.796, -6.065, 18.065], [-7.964, -3.55, 18.09], [-3.792, -1.05, 18.125], [-3.799, -11.07, 18.111], [-6.574, -9.429, 20.29], [-2.39, -6.928, 20.272], [-6.564, -4.431, 20.281], [-2.394, -1.934, 20.285], [-10.751, -11.941, 20.284], [-7.951, -6.931, 20.272], [-3.775, -4.435, 20.274], [-7.943, -1.925, 20.287], [-7.958, -11.942, 20.307], [-3.777, -9.43, 20.287], [-5.168, -6.93, 20.281], [-9.343, -4.444, 20.268], [-5.169, -1.931, 20.288], [-5.177, -11.947, 20.297], [-9.347, -9.432, 20.291], [-3.785, -7.804, 22.473], [-7.96, -5.303, 22.472], [-3.788, -2.803, 22.471], [-7.963, -0.294, 22.476], [-7.964, -10.309, 22.482], [-6.558, -7.757, 22.481], [-2.383, -5.258, 22.474], [-6.556, -2.756, 22.481], [-2.386, -0.251, 22.482], [-10.737, -10.264, 22.48], [-9.324, -7.803, 22.483], [-5.148, -5.302, 22.483], [-0.975, -2.802, 22.481], [-5.155, -0.296, 22.491], [-5.152, -10.308, 22.49], [-6.545, -9.433, 24.671], [-2.373, -6.934, 24.666], [-6.543, -4.434, 24.666], [-2.372, -1.929, 24.664], [-10.721, -11.942, 24.667], [-5.164, -6.936, 24.682], [-9.339, -4.435, 24.672], [-5.163, -1.93, 24.67], [-5.165, -11.944, 24.67], [-9.34, -9.438, 24.676], [-7.947, -6.938, 24.679], [-3.773, -4.436, 24.677], [-7.946, -1.928, 24.672], [-7.948, -11.947, 24.681], [-3.775, -9.434, 24.683], [-5.14, -8.555, 26.878], [-9.312, -6.052, 26.86], [-5.138, -3.548, 26.858], [-0.967, -1.047, 26.849], [-9.319, -11.068, 26.858], [-6.555, -6.114, 26.877], [-2.38, -3.611, 26.861], [-6.56, -1.102, 26.86], [-6.556, -11.114, 26.862], [-10.73, -8.627, 26.871], [-7.969, -8.566, 26.881], [-3.796, -6.05, 26.887], [-7.967, -3.55, 26.866], [-3.789, -1.043, 26.869], [-3.791, -11.06, 26.87]]}}, {"contact_face": "(10-10)", "contact_strains_percent": [5.7, -4.2], "area_angstrom2": 87.1, "formula": "Al68In40Mo12P47", "electron_barrier_eV": 0.11, "hole_barrier_eV": 1.23, "interface_energy_J_per_m2": 0.92, "k_mesh": [4, 4, 1], "largest_force_eV_per_angstrom": 0.065, "relaxation_settled": true, "thickest_mixed_layer_angstrom": 1.3, "contact_atoms": 80, "contact_atoms_over_3.6_angstrom_from_the_semiconductors": 50, "structure_from_the_learned_potential": {"lattice_angstrom": [[4.174, 8.349, 0.0], [-8.349, 4.174, 0.0], [-3.48, -1.975, 39.583]], "species": ["Al", "Al", "Al", "Al", "Mo", "Mo", "Al", "Al", "Al", "Al", "Mo", "Al", "Al", "Al", "Al", "Mo", "Al", "Al", "Al", "Al", "Al", "Al", "Al", "P", "P", "Al", "P", "P", "P", "P", "P", "In", "In", "In", "In", "In", "P", "P", "P", "P", "P", "In", "In", "In", "In", "In", "P", "P", "P", "P", "P", "In", "In", "In", "In", "In", "P", "P", "P", "P", "P", "In", "In", "In", "In", "In", "P", "P", "P", "P", "P", "In", "In", "In", "In", "In", "P", "P", "P", "P", "P", "In", "In", "In", "In", "In", "P", "P", "P", "P", "P", "In", "In", "In", "In", "In", "P", "P", "P", "P", "P", "In", "In", "In", "In", "In", "Al", "P", "P", "P", "P", "Al", "Al", "Al", "Al", "Al", "Al", "P", "Al", "Al", "Al", "Al", "Mo", "Al", "Al", "Mo", "Al", "Mo", "Al", "Al", "Mo", "Al", "Al", "Al", "Al", "Al", "Al", "Al", "Al", "Al", "Al", "Al", "Al", "Mo", "Mo", "Al", "Al", "Al", "Al", "Al", "Al", "Al", "Al", "Al", "Al", "Al", "Al", "Mo", "Mo", "Al", "Al", "Al", "Al", "Al", "Al", "Al", "Al"], "cartesian_positions_angstrom": [[3.145, 6.53, -16.632], [-5.503, 3.074, -16.6], [-0.986, 8.617, -16.593], [-4.852, 7.97, -16.528], [1.011, 2.361, -16.532], [-3.13, 4.504, -16.526], [-1.383, 0.97, -16.485], [-0.684, 5.857, -16.45], [-5.207, 5.54, -15.343], [-7.568, 4.088, -15.31], [-3.024, 9.767, -15.321], [-1.08, 3.459, -15.252], [-3.53, 2.023, -15.224], [-2.819, 6.962, -15.167], [1.449, 4.782, -15.114], [1.071, 7.541, -15.122], [3.278, 6.728, -13.919], [-7.244, 6.423, -13.886], [-1.062, 8.466, -13.74], [-3.258, 4.605, -13.733], [-2.119, 11.032, -13.204], [1.675, 9.027, -13.138], [-3.985, 8.664, -13.055], [-1.132, 3.973, -12.884], [-5.507, 4.895, -12.905], [0.441, 5.986, -12.878], [2.052, 4.118, -12.785], [-2.579, 6.836, -12.649], [-0.625, 1.923, -12.137], [-0.205, 9.995, -11.872], [-4.132, 10.641, -11.643], [-6.472, 6.281, -10.708], [-1.314, 6.295, -10.436], [1.88, 6.282, -10.294], [-2.357, 2.072, -10.135], [-2.076, 10.38, -10.062], [-2.07, 4.281, -8.941], [-6.273, 8.259, -8.962], [-6.25, 4.297, -8.928], [-2.058, 8.208, -8.811], [2.054, 8.324, -8.743], [-0.026, 8.356, -7.266], [-4.17, 4.266, -7.424], [-4.219, 8.296, -7.422], [0.044, -0.001, -7.379], [0.016, 4.127, -7.417], [-4.174, 2.16, -5.924], [-4.178, 6.274, -5.888], [-4.168, 10.405, -5.947], [0.001, 2.077, -5.908], [0.002, 6.21, -5.908], [2.087, 6.262, -4.428], [-2.087, 2.087, -4.428], [-2.087, 6.262, -4.428], [-2.087, 10.436, -4.428], [-6.262, 6.262, -4.428], [2.087, 8.349, -2.952], [-2.087, 4.174, -2.952], [-2.087, 8.349, -2.952], [-6.262, 4.174, -2.952], [2.087, 4.174, -2.952], [-4.174, 8.349, -1.476], [0.0, 0.0, -1.476], [0.0, 4.174, -1.476], [0.0, 8.349, -1.476], [-4.174, 4.174, -1.476], [-4.174, 10.436, 0.0], [0.0, 2.087, 0.0], [0.0, 6.262, 0.0], [-4.174, 2.087, 0.0], [-4.174, 6.262, 0.0], [-2.087, 6.262, 1.476], [-2.087, 10.436, 1.476], [-6.262, 6.262, 1.476], [2.087, 6.262, 1.476], [-2.087, 2.087, 1.476], [-2.087, 8.349, 2.952], [-6.262, 4.174, 2.952], [2.087, 4.174, 2.952], [2.087, 8.349, 2.952], [-2.087, 4.174, 2.952], [0.0, 4.174, 4.428], [0.0, 8.349, 4.428], [-4.174, 4.174, 4.428], [-4.174, 8.349, 4.428], [0.0, 0.0, 4.428], [-0.011, 6.267, 5.945], [-4.19, 2.07, 5.928], [-4.117, 6.27, 5.899], [-4.2, 10.437, 5.917], [-0.015, 2.086, 5.886], [-6.243, 6.243, 7.276], [2.076, 6.338, 7.415], [-2.082, 2.099, 7.379], [-2.08, 6.273, 7.458], [-2.125, 10.432, 7.393], [-6.145, 4.214, 8.786], [2.06, 4.142, 8.765], [-2.195, 4.148, 8.925], [2.101, 8.418, 8.948], [-2.126, 8.362, 8.985], [-0.024, 4.084, 10.206], [-4.028, 12.407, 10.26], [-4.31, 8.071, 10.369], [-0.048, 8.787, 10.476], [-4.242, 3.568, 10.494], [-2.992, 10.464, 11.96], [0.274, 2.055, 11.969], [-4.46, 5.925, 12.002], [-5.492, 9.739, 12.096], [-0.329, 5.492, 12.402], [1.159, 7.397, 12.506], [-6.306, 4.67, 12.973], [-1.975, 2.464, 13.037], [1.593, 3.788, 13.159], [-2.522, 5.14, 13.199], [-0.312, 9.785, 13.245], [-2.503, 8.572, 13.305], [3.662, 7.729, 13.417], [-4.742, 9.392, 14.432], [-0.734, 7.286, 14.515], [-4.419, 6.66, 14.532], [-2.422, 10.929, 14.58], [0.003, 1.817, 14.614], [-4.19, 3.772, 14.667], [1.691, 8.76, 14.694], [-0.396, 4.532, 14.723], [-6.556, 7.726, 15.827], [1.45, 6.292, 15.838], [-6.23, 4.988, 15.919], [-2.443, 5.596, 15.966], [-2.734, 8.413, 15.961], [-2.093, 2.816, 15.994], [-0.359, 9.79, 16.051], [3.838, 7.724, 16.056], [1.737, 8.734, 17.433], [-2.419, 10.868, 17.408], [0.016, 1.798, 17.385], [-4.165, 3.896, 17.42], [-4.849, 9.444, 17.347], [-0.659, 7.347, 17.344], [-0.309, 4.591, 17.403], [-4.497, 6.676, 17.374], [3.842, 7.714, 18.802], [-0.347, 9.805, 18.815], [1.771, 3.529, 18.772], [-2.416, 5.621, 18.786], [-2.077, 2.831, 18.812], [-6.245, 4.928, 18.801], [1.417, 6.316, 18.77], [-2.75, 8.407, 18.791], [0.011, 1.801, 20.192], [-4.16, 3.891, 20.217], [-0.68, 7.352, 20.193], [-4.842, 9.441, 20.171], [1.74, 8.756, 20.202], [-2.42, 10.843, 20.202], [-0.331, 4.574, 20.164], [-4.489, 6.662, 20.172], [-0.349, 9.807, 21.601], [3.83, 7.717, 21.558], [-2.091, 2.825, 21.617], [-6.242, 4.932, 21.613], [1.406, 6.297, 21.572], [-2.742, 8.389, 21.596], [-2.418, 5.594, 21.595], [1.775, 3.524, 21.548]]}, "structure_relaxed_in_r2scan": {"lattice_angstrom": [[4.174, 8.349, 0.0], [-8.349, 4.174, 0.0], [-3.534, -1.988, 39.608]], "species": ["Al", "Al", "Al", "Al", "Mo", "Mo", "Al", "Al", "Al", "Al", "Mo", "Al", "Al", "Al", "Al", "Mo", "Al", "Al", "Al", "Al", "Al", "Al", "Al", "P", "P", "Al", "P", "P", "P", "P", "P", "In", "In", "In", "In", "In", "P", "P", "P", "P", "P", "In", "In", "In", "In", "In", "P", "P", "P", "P", "P", "In", "In", "In", "In", "In", "P", "P", "P", "P", "P", "In", "In", "In", "In", "In", "P", "P", "P", "P", "P", "In", "In", "In", "In", "In", "P", "P", "P", "P", "P", "In", "In", "In", "In", "In", "P", "P", "P", "P", "P", "In", "In", "In", "In", "In", "P", "P", "P", "P", "P", "In", "In", "In", "In", "In", "Al", "P", "P", "P", "P", "Al", "Al", "Al", "Al", "Al", "Al", "P", "Al", "Al", "Al", "Al", "Mo", "Al", "Al", "Mo", "Al", "Mo", "Al", "Al", "Mo", "Al", "Al", "Al", "Al", "Al", "Al", "Al", "Al", "Al", "Al", "Al", "Al", "Mo", "Mo", "Al", "Al", "Al", "Al", "Al", "Al", "Al", "Al", "Al", "Al", "Al", "Al", "Mo", "Mo", "Al", "Al", "Al", "Al", "Al", "Al", "Al", "Al"], "cartesian_positions_angstrom": [[3.208, 6.549, -16.639], [-5.467, 3.074, -16.632], [-0.934, 8.624, -16.582], [-4.763, 7.973, -16.57], [1.079, 2.397, -16.532], [-3.061, 4.526, -16.54], [-1.355, 0.97, -16.47], [-0.589, 5.85, -16.461], [-5.167, 5.516, -15.381], [-7.491, 4.086, -15.342], [-2.981, 9.736, -15.324], [-1.023, 3.464, -15.256], [-3.508, 2.024, -15.22], [-2.756, 6.966, -15.162], [1.592, 4.809, -15.108], [1.114, 7.53, -15.131], [3.35, 6.812, -13.96], [-7.194, 6.414, -13.875], [-1.025, 8.474, -13.746], [-3.233, 4.608, -13.751], [-2.059, 11.037, -13.201], [1.687, 9.026, -13.128], [-3.987, 8.689, -13.074], [-1.118, 3.994, -12.873], [-5.474, 4.911, -12.922], [0.504, 5.996, -12.917], [2.051, 4.1, -12.741], [-2.578, 6.875, -12.634], [-0.626, 1.957, -12.143], [-0.194, 9.979, -11.855], [-4.145, 10.683, -11.689], [-6.496, 6.29, -10.674], [-1.35, 6.272, -10.428], [1.829, 6.29, -10.364], [-2.352, 2.053, -10.129], [-2.094, 10.354, -10.079], [-2.107, 4.258, -8.926], [-6.306, 8.304, -8.943], [-6.274, 4.268, -8.933], [-2.101, 8.2, -8.802], [2.028, 8.298, -8.756], [-0.05, 8.358, -7.281], [-4.203, 4.248, -7.418], [-4.251, 8.315, -7.414], [0.021, -0.01, -7.387], [-0.009, 4.128, -7.413], [-4.18, 2.149, -5.91], [-4.185, 6.274, -5.888], [-4.173, 10.414, -5.926], [-0.002, 2.071, -5.904], [-0.006, 6.216, -5.899], [2.087, 6.262, -4.428], [-2.087, 2.087, -4.428], [-2.087, 6.262, -4.428], [-2.087, 10.436, -4.428], [-6.262, 6.262, -4.428], [2.087, 8.349, -2.952], [-2.087, 4.174, -2.952], [-2.087, 8.349, -2.952], [-6.262, 4.174, -2.952], [2.087, 4.174, -2.952], [-4.174, 8.349, -1.476], [0.0, 0.0, -1.476], [0.0, 4.174, -1.476], [0.0, 8.349, -1.476], [-4.174, 4.174, -1.476], [-4.174, 10.436, 0.0], [0.0, 2.087, 0.0], [0.0, 6.262, 0.0], [-4.174, 2.087, 0.0], [-4.174, 6.262, 0.0], [-2.087, 6.262, 1.476], [-2.087, 10.436, 1.476], [-6.262, 6.262, 1.476], [2.087, 6.262, 1.476], [-2.087, 2.087, 1.476], [-2.087, 8.349, 2.952], [-6.262, 4.174, 2.952], [2.087, 4.174, 2.952], [2.087, 8.349, 2.952], [-2.087, 4.174, 2.952], [0.0, 4.174, 4.428], [0.0, 8.349, 4.428], [-4.174, 4.174, 4.428], [-4.174, 8.349, 4.428], [0.0, 0.0, 4.428], [-0.032, 6.256, 5.931], [-4.209, 2.074, 5.918], [-4.135, 6.266, 5.892], [-4.204, 10.434, 5.907], [-0.026, 2.09, 5.878], [-6.257, 6.235, 7.286], [2.063, 6.31, 7.394], [-2.097, 2.098, 7.369], [-2.101, 6.223, 7.458], [-2.14, 10.431, 7.408], [-6.216, 4.211, 8.802], [2.07, 4.135, 8.775], [-2.241, 4.109, 8.956], [2.059, 8.397, 8.892], [-2.132, 8.327, 8.953], [-0.027, 4.066, 10.196], [-4.128, 12.404, 10.295], [-4.278, 8.127, 10.393], [-0.054, 8.607, 10.466], [-4.331, 3.568, 10.565], [-2.804, 10.584, 11.892], [0.314, 2.062, 11.992], [-4.429, 5.992, 12.018], [-5.51, 9.714, 12.093], [-0.357, 5.484, 12.371], [1.18, 7.324, 12.524], [-6.235, 4.68, 12.923], [-1.945, 2.554, 13.086], [1.609, 3.799, 13.167], [-2.513, 5.21, 13.213], [-0.246, 9.776, 13.213], [-2.437, 8.661, 13.221], [3.688, 7.753, 13.323], [-4.709, 9.437, 14.399], [-0.727, 7.339, 14.514], [-4.433, 6.671, 14.569], [-2.385, 10.956, 14.567], [0.036, 1.799, 14.611], [-4.16, 3.775, 14.671], [1.716, 8.752, 14.679], [-0.389, 4.522, 14.726], [-6.523, 7.752, 15.842], [1.444, 6.319, 15.841], [-6.195, 4.984, 15.92], [-2.43, 5.633, 15.964], [-2.749, 8.436, 15.948], [-2.064, 2.808, 15.977], [-0.332, 9.792, 16.023], [3.863, 7.747, 16.012], [1.752, 8.724, 17.416], [-2.414, 10.867, 17.391], [0.08, 1.794, 17.38], [-4.114, 3.888, 17.417], [-4.867, 9.471, 17.35], [-0.681, 7.37, 17.356], [-0.304, 4.602, 17.402], [-4.488, 6.689, 17.384], [3.85, 7.716, 18.806], [-0.336, 9.808, 18.804], [1.782, 3.539, 18.786], [-2.412, 5.621, 18.798], [-2.044, 2.822, 18.815], [-6.206, 4.912, 18.809], [1.399, 6.329, 18.786], [-2.775, 8.432, 18.792], [0.052, 1.796, 20.185], [-4.122, 3.88, 20.216], [-0.72, 7.362, 20.194], [-4.872, 9.454, 20.17], [1.738, 8.75, 20.194], [-2.412, 10.838, 20.2], [-0.332, 4.568, 20.173], [-4.487, 6.658, 20.199], [-0.351, 9.8, 21.613], [3.836, 7.717, 21.556], [-2.05, 2.811, 21.623], [-6.203, 4.914, 21.616], [1.359, 6.33, 21.577], [-2.77, 8.408, 21.63], [-2.428, 5.591, 21.619], [1.778, 3.524, 21.569]]}}, {"contact_face": "(10-10)", "contact_strains_percent": [5.7, -4.2], "area_angstrom2": 87.1, "formula": "Al67In40Mo12P46", "electron_barrier_eV": 0.05, "hole_barrier_eV": 1.28, "interface_energy_J_per_m2": 0.87, "rough_electron_barriers_at_the_semiconductors_upper_and_lower_faces_from_the_field_in_its_middle_eV": [-0.03, 0.14], "k_mesh": [4, 4, 1], "largest_force_eV_per_angstrom": 0.081, "relaxation_settled": true, "thickest_mixed_layer_angstrom": 1.5, "contact_atoms": 79, "contact_atoms_over_3.6_angstrom_from_the_semiconductors": 56, "structure_from_the_learned_potential": {"lattice_angstrom": [[4.174, 8.349, 0.0], [-8.349, 4.174, 0.0], [-5.952, -1.526, 39.933]], "species": ["Al", "Mo", "Al", "Al", "Al", "Mo", "Al", "Al", "Al", "Mo", "Mo", "Al", "Al", "Al", "Al", "P", "Al", "Al", "Al", "Al", "Al", "Al", "Al", "Al", "P", "P", "P", "P", "P", "In", "In", "In", "In", "In", "P", "P", "P", "P", "P", "In", "In", "In", "In", "In", "P", "P", "P", "P", "P", "In", "In", "In", "In", "In", "P", "P", "P", "P", "P", "In", "In", "In", "In", "In", "P", "P", "P", "P", "P", "In", "In", "In", "In", "In", "P", "P", "P", "P", "P", "In", "In", "In", "In", "In", "P", "P", "P", "P", "P", "In", "In", "In", "In", "In", "P", "P", "P", "P", "P", "In", "In", "In", "In", "In", "P", "P", "P", "P", "P", "Al", "Al", "Al", "Al", "Al", "Al", "Al", "Al", "Al", "Al", "Mo", "Al", "Al", "Al", "Al", "Mo", "Mo", "Al", "Al", "Al", "Mo", "Al", "Al", "Al", "Al", "Al", "Al", "Al", "Al", "Al", "Al", "Al", "Mo", "Mo", "Al", "Al", "Al", "Al", "Al", "Al", "Al", "Al", "Al", "Al", "Al", "Al", "Mo", "Mo", "Al", "Al", "Al", "Al", "Al", "Al", "Al", "Al"], "cartesian_positions_angstrom": [[1.365, 6.156, -16.717], [-2.913, 8.252, -16.648], [-0.724, 1.957, -16.643], [-6.311, 6.462, -16.549], [-4.22, 10.647, -16.545], [-4.841, 4.011, -16.446], [0.671, 9.929, -16.373], [-1.234, 6.221, -15.878], [-3.899, 6.205, -15.355], [0.312, 4.058, -15.299], [2.451, 8.209, -15.289], [-2.353, 3.888, -15.166], [-1.889, 10.3, -15.193], [-5.344, 8.629, -15.163], [-7.234, 4.359, -15.017], [-1.734, 8.12, -14.263], [1.083, 6.32, -14.122], [-0.796, 1.812, -13.93], [-6.488, 6.623, -13.706], [-4.497, 10.952, -13.703], [0.508, 8.937, -13.686], [-4.8, 4.128, -13.654], [-3.79, 8.279, -13.065], [-0.177, 4.354, -12.829], [-4.384, 6.128, -12.191], [-4.169, 2.309, -12.08], [0.074, 6.487, -11.822], [-0.058, 2.312, -11.679], [-4.115, 10.106, -11.585], [-2.172, 6.265, -10.464], [-1.927, 10.41, -10.374], [-2.223, 2.158, -10.335], [-6.225, 6.232, -10.288], [2.058, 6.198, -10.253], [-2.059, 8.32, -8.902], [2.068, 8.373, -8.903], [-6.232, 4.13, -8.872], [-2.121, 4.235, -8.87], [-6.259, 8.299, -8.798], [0.006, 8.322, -7.383], [-4.176, 4.194, -7.349], [-4.132, 8.364, -7.377], [-0.011, 0.007, -7.416], [-0.032, 4.16, -7.368], [-4.174, 2.076, -5.924], [-4.17, 6.28, -5.904], [-4.172, 10.454, -5.926], [-0.005, 2.07, -5.918], [0.003, 6.248, -5.91], [2.087, 6.262, -4.428], [-2.087, 2.087, -4.428], [-2.087, 6.262, -4.428], [-2.087, 10.436, -4.428], [-6.262, 6.262, -4.428], [2.087, 8.349, -2.952], [-2.087, 4.174, -2.952], [-2.087, 8.349, -2.952], [-6.262, 4.174, -2.952], [2.087, 4.174, -2.952], [-4.174, 8.349, -1.476], [0.0, 0.0, -1.476], [0.0, 4.174, -1.476], [0.0, 8.349, -1.476], [-4.174, 4.174, -1.476], [-4.174, 10.436, 0.0], [0.0, 2.087, 0.0], [0.0, 6.262, 0.0], [-4.174, 2.087, 0.0], [-4.174, 6.262, 0.0], [-2.087, 6.262, 1.476], [-2.087, 10.436, 1.476], [-6.262, 6.262, 1.476], [2.087, 6.262, 1.476], [-2.087, 2.087, 1.476], [-2.087, 8.349, 2.952], [-6.262, 4.174, 2.952], [2.087, 4.174, 2.952], [2.087, 8.349, 2.952], [-2.087, 4.174, 2.952], [0.0, 4.174, 4.428], [0.0, 8.349, 4.428], [-4.174, 4.174, 4.428], [-4.174, 8.349, 4.428], [0.0, 0.0, 4.428], [0.022, 6.264, 5.912], [-4.188, 2.084, 5.926], [-4.153, 6.258, 5.909], [-4.19, 10.431, 5.931], [-0.008, 2.092, 5.908], [-6.253, 6.275, 7.342], [2.078, 6.273, 7.418], [-2.093, 2.083, 7.375], [-2.058, 6.242, 7.363], [-2.105, 10.442, 7.394], [2.061, 4.153, 8.856], [-6.333, 4.212, 8.848], [-2.042, 8.317, 8.86], [-2.142, 4.166, 8.869], [2.151, 8.377, 8.914], [-4.155, 8.363, 10.279], [-0.069, 3.961, 10.32], [-4.255, 4.22, 10.304], [0.041, 8.405, 10.343], [-8.324, 4.17, 10.487], [0.484, 6.111, 11.585], [-4.573, 6.323, 11.741], [-3.734, 10.366, 11.841], [-4.241, 2.187, 11.863], [-0.259, 2.052, 12.154], [2.534, 6.258, 12.829], [-6.423, 6.391, 13.268], [-1.887, 10.814, 13.416], [-0.67, 7.007, 13.516], [-2.724, 2.85, 13.535], [-3.275, 6.655, 13.634], [0.62, 4.663, 13.768], [2.674, 8.731, 13.852], [-5.28, 8.489, 14.852], [-7.296, 4.335, 14.857], [-0.421, 2.526, 14.897], [-1.814, 4.92, 14.907], [-4.59, 4.583, 14.911], [0.239, 9.101, 14.968], [-2.469, 8.699, 15.047], [1.591, 6.745, 15.182], [-1.471, 10.826, 16.233], [-4.222, 10.549, 16.222], [-6.304, 6.378, 16.23], [-2.856, 2.838, 16.311], [-3.572, 6.669, 16.35], [-0.805, 6.991, 16.409], [0.62, 4.59, 16.451], [2.739, 8.79, 16.471], [-0.388, 2.511, 17.771], [1.694, 6.673, 17.85], [0.274, 9.081, 17.732], [-1.846, 4.926, 17.765], [-7.337, 4.251, 17.719], [-5.279, 8.451, 17.718], [-4.605, 4.586, 17.705], [-2.529, 8.788, 17.758], [2.72, 8.778, 19.173], [0.63, 4.587, 19.188], [-2.852, 2.842, 19.149], [-0.769, 7.021, 19.197], [-1.451, 10.855, 19.123], [-3.55, 6.686, 19.14], [-6.324, 6.348, 19.161], [-4.24, 10.516, 19.169], [-1.811, 4.942, 20.579], [0.271, 9.115, 20.561], [-7.351, 4.245, 20.564], [-5.282, 8.421, 20.595], [-0.409, 2.518, 20.56], [1.677, 6.679, 20.602], [-4.588, 4.594, 20.497], [-2.499, 8.772, 20.516], [0.672, 4.589, 21.999], [2.768, 8.755, 21.934], [-2.887, 2.845, 21.951], [-0.757, 7.014, 22.025], [-6.358, 6.324, 22.054], [-4.22, 10.536, 22.031], [-3.571, 6.713, 21.911], [-1.501, 10.898, 21.909]]}, "structure_relaxed_in_r2scan": {"lattice_angstrom": [[4.174, 8.349, 0.0], [-8.349, 4.174, 0.0], [-5.919, -1.501, 40.019]], "species": ["Al", "Mo", "Al", "Al", "Al", "Mo", "Al", "Al", "Al", "Mo", "Mo", "Al", "Al", "Al", "Al", "P", "Al", "Al", "Al", "Al", "Al", "Al", "Al", "Al", "P", "P", "P", "P", "P", "In", "In", "In", "In", "In", "P", "P", "P", "P", "P", "In", "In", "In", "In", "In", "P", "P", "P", "P", "P", "In", "In", "In", "In", "In", "P", "P", "P", "P", "P", "In", "In", "In", "In", "In", "P", "P", "P", "P", "P", "In", "In", "In", "In", "In", "P", "P", "P", "P", "P", "In", "In", "In", "In", "In", "P", "P", "P", "P", "P", "In", "In", "In", "In", "In", "P", "P", "P", "P", "P", "In", "In", "In", "In", "In", "P", "P", "P", "P", "P", "Al", "Al", "Al", "Al", "Al", "Al", "Al", "Al", "Al", "Al", "Mo", "Al", "Al", "Al", "Al", "Mo", "Mo", "Al", "Al", "Al", "Mo", "Al", "Al", "Al", "Al", "Al", "Al", "Al", "Al", "Al", "Al", "Al", "Mo", "Mo", "Al", "Al", "Al", "Al", "Al", "Al", "Al", "Al", "Al", "Al", "Al", "Al", "Mo", "Mo", "Al", "Al", "Al", "Al", "Al", "Al", "Al", "Al"], "cartesian_positions_angstrom": [[1.329, 6.132, -16.726], [-2.915, 8.228, -16.704], [-0.784, 1.961, -16.687], [-6.38, 6.519, -16.664], [-4.255, 10.652, -16.617], [-4.889, 3.992, -16.527], [0.604, 9.893, -16.469], [-1.286, 6.253, -15.884], [-4.021, 6.224, -15.423], [0.243, 4.063, -15.299], [2.399, 8.22, -15.335], [-2.404, 3.864, -15.3], [-1.944, 10.319, -15.249], [-5.358, 8.652, -15.165], [-7.293, 4.352, -15.126], [-1.803, 8.178, -14.279], [0.953, 6.387, -14.114], [-0.785, 1.82, -13.965], [-6.428, 6.602, -13.877], [-4.5, 10.916, -13.759], [0.454, 9.035, -13.764], [-4.901, 4.228, -13.621], [-3.881, 8.229, -13.025], [-0.054, 4.285, -12.779], [-4.205, 6.099, -12.003], [-4.16, 2.35, -12.091], [0.062, 6.389, -11.76], [-0.013, 2.223, -11.69], [-4.122, 10.13, -11.608], [-2.141, 6.244, -10.366], [-1.924, 10.419, -10.403], [-2.199, 2.188, -10.354], [-6.176, 6.243, -10.296], [2.078, 6.206, -10.241], [-2.038, 8.347, -8.882], [2.079, 8.391, -8.905], [-6.22, 4.134, -8.873], [-2.088, 4.206, -8.81], [-6.24, 8.3, -8.785], [0.024, 8.329, -7.385], [-4.173, 4.186, -7.345], [-4.115, 8.371, -7.378], [0.003, 0.009, -7.432], [0.002, 4.142, -7.35], [-4.173, 2.076, -5.901], [-4.169, 6.282, -5.894], [-4.174, 10.461, -5.915], [0.002, 2.056, -5.894], [0.006, 6.251, -5.9], [2.087, 6.262, -4.428], [-2.087, 2.087, -4.428], [-2.087, 6.262, -4.428], [-2.087, 10.436, -4.428], [-6.262, 6.262, -4.428], [2.087, 8.349, -2.952], [-2.087, 4.174, -2.952], [-2.087, 8.349, -2.952], [-6.262, 4.174, -2.952], [2.087, 4.174, -2.952], [-4.174, 8.349, -1.476], [0.0, 0.0, -1.476], [0.0, 4.174, -1.476], [0.0, 8.349, -1.476], [-4.174, 4.174, -1.476], [-4.174, 10.436, 0.0], [0.0, 2.087, 0.0], [0.0, 6.262, 0.0], [-4.174, 2.087, 0.0], [-4.174, 6.262, 0.0], [-2.087, 6.262, 1.476], [-2.087, 10.436, 1.476], [-6.262, 6.262, 1.476], [2.087, 6.262, 1.476], [-2.087, 2.087, 1.476], [-2.087, 8.349, 2.952], [-6.262, 4.174, 2.952], [2.087, 4.174, 2.952], [2.087, 8.349, 2.952], [-2.087, 4.174, 2.952], [0.0, 4.174, 4.428], [0.0, 8.349, 4.428], [-4.174, 4.174, 4.428], [-4.174, 8.349, 4.428], [0.0, 0.0, 4.428], [0.026, 6.262, 5.9], [-4.184, 2.082, 5.913], [-4.138, 6.257, 5.893], [-4.178, 10.43, 5.922], [0.001, 2.09, 5.9], [-6.232, 6.254, 7.335], [2.084, 6.264, 7.412], [-2.089, 2.067, 7.374], [-2.048, 6.243, 7.368], [-2.094, 10.425, 7.405], [2.096, 4.136, 8.827], [-6.294, 4.197, 8.842], [-2.019, 8.305, 8.871], [-2.143, 4.158, 8.849], [2.166, 8.362, 8.905], [-4.14, 8.341, 10.29], [-0.044, 3.962, 10.255], [-4.233, 4.197, 10.335], [0.071, 8.397, 10.358], [-8.29, 4.163, 10.468], [0.516, 6.054, 11.588], [-4.574, 6.308, 11.761], [-3.722, 10.36, 11.816], [-4.22, 2.168, 11.912], [-0.256, 2.062, 12.09], [2.562, 6.25, 12.829], [-6.45, 6.36, 13.243], [-1.894, 10.844, 13.413], [-0.673, 6.996, 13.491], [-2.68, 2.971, 13.492], [-3.207, 6.615, 13.618], [0.65, 4.662, 13.759], [2.702, 8.754, 13.85], [-5.317, 8.5, 14.875], [-7.291, 4.357, 14.877], [-0.456, 2.559, 14.908], [-1.779, 4.958, 14.946], [-4.591, 4.61, 14.924], [0.222, 9.13, 14.976], [-2.495, 8.73, 15.045], [1.551, 6.803, 15.133], [-1.479, 10.856, 16.22], [-4.278, 10.543, 16.254], [-6.338, 6.37, 16.261], [-2.85, 2.883, 16.332], [-3.593, 6.704, 16.334], [-0.808, 7.052, 16.421], [0.617, 4.626, 16.442], [2.713, 8.811, 16.462], [-0.41, 2.532, 17.781], [1.66, 6.694, 17.83], [0.275, 9.152, 17.749], [-1.856, 4.996, 17.789], [-7.364, 4.224, 17.732], [-5.296, 8.411, 17.759], [-4.617, 4.61, 17.724], [-2.535, 8.801, 17.772], [2.685, 8.799, 19.164], [0.608, 4.603, 19.173], [-2.833, 2.893, 19.181], [-0.765, 7.07, 19.211], [-1.476, 10.882, 19.157], [-3.567, 6.694, 19.177], [-6.358, 6.325, 19.191], [-4.276, 10.514, 19.188], [-1.805, 4.996, 20.587], [0.26, 9.182, 20.567], [-7.381, 4.236, 20.576], [-5.304, 8.417, 20.595], [-0.414, 2.529, 20.583], [1.662, 6.693, 20.596], [-4.592, 4.608, 20.543], [-2.514, 8.782, 20.536], [0.646, 4.599, 22.007], [2.783, 8.764, 21.958], [-2.853, 2.888, 21.98], [-0.756, 7.056, 22.042], [-6.371, 6.31, 22.07], [-4.26, 10.524, 21.999], [-3.591, 6.733, 21.954], [-1.536, 10.933, 21.954]]}}], "notes_on_the_results": {"notes": ["in cells 1, 2 and 3 the two interfaces together are rich in the semiconductor's anions, as the search could choose among a face's endings and add atoms; a real contact with fewer to draw on could have another barrier", "the chemical potentials given are in the middle of the range that the two crystals allow; the search could add or remove atoms at those, as if from a reservoir, and the interface energy includes what that gained; had the two crystals been their only source, with pure elements left over, the same cells would give about 1.3 J/m², or less if those elements reacted in turn", "at electron barriers under 0.09 eV the Fermi level is inside r²SCAN's own conduction band, whose electrons may hold the barrier up", "in 1 of its 3 cells the two crystals have mixed, so the interface isn't abrupt: the barrier there is that of the mixed layer found, and not of the contact's own crystal and face, and the interface energy includes the heat of that reaction, as far as this thin cell and short search let it go"]}, "run_times": ["structure search with the learned potential PET-MAD, 3 runs (165 to 236 atoms): 840 to 1,091 s each on 16 vCPUs (AMD EPYC).", "r²SCAN relaxation in our DFT code, 3 runs (165 to 236 atoms): 195 to 329 s each on 16 vCPUs (AMD EPYC, Intel Xeon).", "r²SCAN single point in our DFT code (236 atoms): 420 s on 60 vCPUs (AMD EPYC).", "r²SCAN single point in our DFT code, 2 runs (165 to 167 atoms): 178 to 234 s each on 16 vCPUs (AMD EPYC)."]}